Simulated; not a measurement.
{"formula": "ScInF4", "space_group": "C2/c", "property": "point defect", "of": {"defect": "interstitial Sc"}, "method": {"name": "r²SCAN supercell at one k-point, searched from several starting structures in PBEsol, corrected for its size, and set against HSE06's band edges", "program": "VASP 6.6.1, with our DFT code for the band edges and the permittivity, and pydefect 0.10.1 for the correction"}, "notes": ["Charges from +3 to −1 were calculated, in a supercell of 60 atoms whose images lie 10.3 Å apart. There, at one mean-value k-point, away from Γ, VASP relaxed eleven defect structures with PBEsol, and then, with r²SCAN, the best at each charge that the defect held. A relaxation stops, often at its first step in the second functional, once it is predicted to gain under 4 meV more in the first or 8 meV in the second, and that gain is counted. One that runs out of steps may have up to 50 meV left. The size correction (after Kumagai and Oba) uses a static permittivity of 13 to 39 by axis.", "Each charge's spin was chosen at a k-point that splits degenerate levels, and in PBEsol unless another came close there, so a higher one may be the true one. Only its likeliest places were calculated, so a lower one may have been missed. Only the nearest neighbours are listed, so longer bonds may be left out.", "The remaining notes are on the crystal's structure and ground state.", "The gap of a halide in r²SCAN is typically 25 to 35% too narrow, by our tests."], "caution": "Some of these results are doubtful; see the notes after them.", "values": {"stable_charges": null, "transition_levels": null, "formation_energy_with_fermi_level_at_valence_band_top_eV": null, "formation_energy_with_fermi_level_in_mid_gap_eV": null}, "structure": {"cell": {"a": 13.426, "b": 5.235, "c": 5.733, "beta": 106.05}, "sites": [["Sc", "4c", 0.25, 0.25, 0], ["In", "4e", 0, 0.2521, 0.25], ["F", "8f", 0.1078, 0.1024, 0.9403], ["F", "8f", 0.2084, 0.4564, 0.6865]], "relaxed_in": "r²SCAN", "starting_structure": "a calculated one from the Alexandria database"}, "ground_state": {"method": "r²SCAN", "program": "our DFT code", "energy_above_hull_meV_per_atom": 16, "magnetic_order": "none"}, "notes_on_the_results": {"notes": ["The band edges are HSE06's, by our DFT code, 3.7 eV apart. Aligned by the mean electrostatic potential, HSE06's valence-band top lies 0.20 eV below r²SCAN's, and its conduction-band bottom 0.46 eV above r²SCAN's, whose gap is 3.00 eV with the supercell's settings. Unless it is said below, a deep level stays put while those edges move, so its depth changes by that edge's shift.", "The defect's levels aren't settled, since at a charge of 0 and −1 the whole cell rearranged. Started from the same rearrangement, the perfect supercell gains nothing that matters in PBEsol, so the rearrangement is the defect's own, and reaches too far for this cell.", "The study goes on without counting those runs of the defect, so none of the numbers below is settled. That leaves no calculated state at a charge of 0 and −1, though one there may be stable. It may lie far lower, so any formation energy below may be far too high, and any charge beyond those that were calculated is a guess. As the Fermi level rises through the gap, the defect's charge goes from +3 to +2, then +1, then 0. (+3/+2) lies 1.22 eV above the valence-band top and 2.46 eV below the conduction-band bottom. (+2/+1) lies 1.77 eV above the valence-band top and 1.91 eV below the conduction-band bottom. (+1/0) isn't settled: at a charge of 0, a state that holds its electron may be missing. It isn't known whether the defect can turn negative.", "At a charge of +3, it has 4 F at 1.96 to 2.16 Å, and 2 In atoms have moved 1.0 to 1.3 Å away from it. At a charge of +2, with one unpaired electron and 49% of the atoms' spin on one Sc, it has 4 F at 1.98 to 2.08 Å, and 2 In atoms have moved 1.2 Å away from it. At a charge of +1, it has 4 F at 1.99 to 2.10 Å, and 2 In atoms have moved 1.1 to 1.3 Å away from it.", "Formation energy, not settled: 4.46 eV with the Fermi level in mid-gap (−0.37 eV at the valence-band top and 6.20 eV or less at the conduction-band bottom), under the conditions of growth that favour the defect most, with a chemical potential, counted from the element at 0 K, of −5.78 eV for Sc, in equilibrium with elemental In, solid InF₂ from Alexandria and solid ScF₃ from the Materials Project. Where the energy is below zero, the defect would form until it had moved the Fermi level. These energies put the crystal 16 meV per atom above its competing phases of other formulas, which is within the functional's error, so it is taken as level with them, which narrows the chemical potentials' range or fixes them.", "At a charge of +2 the defect can capture an electron from the conduction-band bottom, which frees 1.91 eV. Its luminescence isn't settled, since its levels aren't, so these numbers are only for information. The atoms then move, by 10.1 amu^½ Å in mass-weighted distance, and give 0.76 eV to phonons, so the emission peaks at 1.14 eV. Of that relaxation, 0.33 eV is the correction for the cell's size, mostly for the ions' polarisation beyond it. The motion and its forces are only those within the cell. By the forces that set off that motion, the phonons' mean energy is 28 meV, and so the Huang–Rhys factor is 27. That makes the band 0.34 eV wide at half its height in the cold, and 0.49 eV at 300 K. The two states' parabolas cross 0.43 eV up, which is the classical barrier to capture without light. Any error in HSE06's gap passes into these energies.", "At a charge of 0 and −1 at least one starting structure didn't settle, or rearranged the whole cell, and is left out. Where Sc has a partly filled d or f shell, its levels are less sure, since r²SCAN misplaces such a shell.", "These further numbers aren't settled. States at a charge of 0 and −1 aren't counted, since the whole cell rearranged. If they are counted, then by r²SCAN's own states, at +3, +2, +1, 0 and −1, (+1/0) lies 1.16 eV below the conduction-band bottom, and (0/−1) lies 0.18 eV below the conduction-band bottom."], "on_the_method": {"known_error": "This sort of defect wasn't checked systematically, but donors' levels deeper than 0.1 eV were 0.4 eV from measured ones on average, and anion vacancies' 0.6 eV; formation energies were 0.5 eV off for Schottky and Frenkel pairs, nearly all in halides, and a like calculation of neutral oxygen vacancies was 0.8 eV off."}}, "run_times": {"this_property": ["Our DFT code, r²SCAN single point (12 atoms, 48 k-points): 6 s on 4 vCPUs (AMD EPYC).", "Our DFT code, HSE06 single point with band energies (12 atoms, 48 k-points, bands at 2 k-points): 67 s on 16 vCPUs (AMD EPYC).", "Our DFT code, r²SCAN single point with band energies (12 atoms, 100 k-points, bands at 4 k-points): 9 s on 4 vCPUs (AMD EPYC).", "Our DFT code, r²SCAN DFPT Γ-point phonons, permittivity and Born charges with their ground state (12 atoms, 75 k-points, further k-points of its own for the field's response): 51 s on 16 vCPUs (AMD EPYC).", "pydefect, finite-size charge corrections, 16 runs: 2 to 3 s each on 4 vCPUs, summing to 45 s.", "Its runs, timed or not, include those on the perfect crystal, and any on an element, but not those behind its hull of competing phases."]}}